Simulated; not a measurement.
{"formula": "La2NiIr2", "space_group": "Immm", "property": "Mössbauer parameters", "of": {"nucleus": "193Ir"}, "method": {"name": "r²SCAN", "program": "dft", "known_error": "These runs use's own PAW data, which differ from the ground state's."}, "notes": ["Spin–orbit coupling is left out, which can move the gradients at and beside Ir. In our tests it moved some heavy elements' by next to nothing, and Bi's in Bi₂Se₃ by over half."], "structure": {"cell": {"a": 4.28, "b": 5.672, "c": 8.653}, "sites": [["La", "4i", 0, 0, 0.3047], ["Ni", "2b", 0, 0.5, 0.5], ["Ir", "4g", 0, 0.242, 0]], "relaxed_in": "r²SCAN", "starting_structure": "a calculated one from the Alexandria database"}, "values": {"sites": {"Ir": {"isomer_shift_mm_per_s": 1.86, "quadrupole_splitting_mm_per_s": 5.75, "Vzz_1e21_V_per_m2": 33.8, "asymmetry": 0.8, "Vzz_axis": "along c"}}}, "ground_state": {"method": "r²SCAN", "program": "dft", "energy_above_hull_meV_per_atom": 43, "magnetic_order": "none"}, "notes_on_the_results": {"notes": ["The parameters are for atoms at rest. Velocities are for the γ ray of 73 keV. The splitting has the sign of eQVzz, for the ground level's tabulated quadrupole moment Q of +751 mb (Stone, IAEA, INDC(NDS)-0833, 2021).", "By Löwdin's projections in the DFT code, Ir's d orbitals hold 8.10 electrons, and dxy + dx²−y² − (dxz + dyz)/2 − dz² is −0.13, with z along the axis of Vzz. These counts move charge from anions to cations, so they compare only between sites with like neighbours, and to about 0.03 electron. A positive imbalance makes Vzz more positive, but uneven p orbitals, which aren't counted, often outweigh it.", "The isomer shift is against Ir metal, from the density at the nucleus by a straight line that is fitted to the measured shifts of 7 sites. So few sites make the known error itself unsure, and five of them are complex ions, which we calculated in salts of our own choice."]}, "run_times": {"this_property": ["r²SCAN single point with electric field gradients (5 atoms, 4,000 k-points): 3.1 min on 4 vCPUs (Intel Xeon).", "r²SCAN single point with electric field gradients on a coarser k-mesh as a check (5 atoms, 1,944 k-points): 25 s on 4 vCPUs (Intel Xeon).", "r²SCAN single point (5 atoms, 864 k-points): 25 s on 4 vCPUs (AMD EPYC).", "Together these used 16 vCPU-minutes."]}}